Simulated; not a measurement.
{"formula": "Y6AuP2Se3", "space_group": "C2/m", "property": "relaxed structure and formation energy", "method": {"name": "r²SCAN", "program": "our DFT code", "known_error": "On compounds other than oxides and halides in our tests, it missed measured formation enthalpies by 0.06 eV per atom and volumes by 1.6% on average. Its competing phases and elements may have used any of our builds. Put on one zero, their energies agreed within 0.13 meV per atom in nine of ten, but about one magnetic run in fifty ended in another state."}, "notes": ["A learned potential took the relaxation's first steps, and DFT finished it. No distortion of lower symmetry was looked for, except any that an order of spins or orbitals brings, so the crystal may be unstable against one.", "The values with spin–orbit coupling rest on a further run, with no atom moved. All the others leave it out. In our tests on six compounds, our DFT code and VASP differed by 0.01 eV per atom on average in the coupling's effect on the formation energy.", "The hull is built from a list of measured and predicted phases of these elements, in the same method. Most of those were relaxed by a learned potential and then loosely by DFT, which in a few left the potential's cell as it was.", "In our tests the cohesive energies of 22 transition metals missed by 0.4 eV per atom on average, and a compound carries its elements' errors in proportion.", "The states at the Fermi level are averaged over about 0.1 eV.", "A label such as Y1 counts that element's sites, in the structure's order.", "Our list of phases has no other structure of this formula, so none was compared."], "values": {"formation_energy_eV_per_atom": -1.827, "energy_above_hull_meV_per_atom": 41, "cohesive_energy_eV_per_atom": 5.37, "band_gap_eV": 0.0, "states_at_fermi_level_per_eV_per_atom": 0.49, "unenhanced_sommerfeld_coefficient_mJ_per_K2_per_mol_of_atoms": 1.15, "density_g_per_cm3": 5.93, "volume_Å3_per_atom": 24.02, "magnetic_order": "none", "formation_energy_with_spin_orbit_eV_per_atom": -1.838, "band_gap_with_spin_orbit_eV": 0.0, "states_at_fermi_level_with_spin_orbit_per_eV_per_atom": 0.41, "dimensions_of_bonding": 3, "is_polar": false, "nearest_neighbours_Å": {"Y–P": 2.79, "Y–Au": 2.87, "Y–Se": 2.87}, "neighbours": {"Y1": "2 P at 2.82 Å, 3 Se (1 at 2.87 and 2 at 2.98 Å) and 1 Au at 2.90 Å", "Y2": "3 P at 2.79 Å and 3 Se (2 at 2.95 and 1 at 2.99 Å) [YP₃Se₃ octahedron, angles 86 to 93°]", "Y3": "1 P at 2.83 Å, 2 Au at 2.87 Å and 3 Se (2 at 2.90 and 1 at 2.99 Å) [YPSe₃, with angles of 88, 91 and 179°]", "Au": "6 Y (4 at 2.87 and 2 at 2.90 Å) [octahedron]", "P": "6 Y (3 at 2.79, 2 at 2.82 and 1 at 2.83 Å)", "Se1": "6 Y (4 at 2.90 and 2 at 2.99 Å)", "Se2": "6 Y at 2.87 to 2.99 Å"}, "shortest_distances_of_other_pairs_Å": {"Y–Y": 3.85}, "lowest_mixture_of_other_formulas": [{"formula": "Y2PSe", "space_group": "R-3m", "share_of_atoms": 0.667, "formation_energy_eV_per_atom": -2.048, "structure_is_by_analogy": true}, {"formula": "Y6AuSe5", "space_group": "C2/m", "share_of_atoms": 0.2, "formation_energy_eV_per_atom": -1.874, "structure_is_from": "Alexandria"}, {"formula": "YAu", "space_group": "Cmcm", "share_of_atoms": 0.133, "formation_energy_eV_per_atom": -0.957, "structure_is_from": "the Materials Project"}], "energy_above_that_mixture_meV_per_atom": 41}, "structure": {"cell": {"a": 17.854, "b": 4.028, "c": 8.251, "beta": 103.69}, "sites": [["Y", "4i", 0.1668, 0, 0.0969], ["Y", "4i", 0.1721, 0, 0.5724], ["Y", "4i", 0.4954, 0, 0.7499], ["Au", "2a", 0, 0, 0], ["P", "4i", 0.3326, 0, 0.6642], ["Se", "2c", 0, 0, 0.5], ["Se", "4i", 0.3322, 0, 0.1687]], "relaxed_in": "r²SCAN", "before_relaxation": {"source": "a calculated one from the Alexandria database", "space_group": "C2/m", "cell": {"a": 17.859, "b": 4.04, "c": 8.262, "beta": 103.43}, "sites": [["Y", "4i", 0.1687, 0, 0.1], ["Y", "4i", 0.1722, 0, 0.5728], ["Y", "4i", 0.4945, 0, 0.7459], ["Au", "2a", 0, 0, 0], ["P", "4i", 0.3325, 0, 0.6638], ["Se", "2c", 0, 0, 0.5], ["Se", "4i", 0.3335, 0, 0.1675]]}}, "notes_on_the_results": {"notes": ["Through its 2 P and 3 Se, Y1 shares edges with 8 Y, and corners with 9 Y (Y–P/Se–Y 89 to 179°). Through its 3 P and 3 Se, Y2 shares edges with 12 Y, and corners with 6 Y (Y–P/Se–Y 178 to 180°). Through its 1 P and 3 Se, Y3 shares edges with 5 Y, and corners with 10 Y (Y–P/Se–Y 88 to 180°). That count leaves out Au.", "The formation energy is relative to hcp Y (ferromagnetic in r²SCAN, unlike the real metal; the moments lower that metal by about 40 meV per Y atom), fcc Au, black P (measured enthalpies usually start from red P or else from white P, which lies higher) and trigonal Se.", "No lower state came from starting with parallel or opposed spins."]}, "run_times": {"relaxation_and_ground_state": ["The learned potential PET-MAD, first guess at the structure, which DFT may not use (12 atoms): 13 s on 4 vCPUs (AMD EPYC).", "Our DFT code, r²SCAN single point, 4 runs (12 atoms): from 15 s (150 k-points, light settings) to 20 s (36 k-points, spin-polarised) on 4 vCPUs (AMD EPYC), summing to 67 s.", "Our DFT code, r²SCAN single point, 9 runs: from 10 s (12 atoms, 135 k-points, spin-polarised, light settings) to 1.7 min (24 atoms, 72 k-points, spin-polarised, light settings) on 16 vCPUs (AMD EPYC), summing to 3.8 min.", "Our DFT code, r²SCAN relaxation, 2 runs (12 atoms): 16 s (135 k-points, 5 steps) and 17 s (288 k-points, 4 steps) on 16 vCPUs (AMD EPYC).", "Our DFT code, r²SCAN single point with band energies (12 atoms, 160 k-points, bands at 225 k-points): 19 s on 16 vCPUs (AMD EPYC).", "Our DFT code, r²SCAN single point with density of states (12 atoms, 80 k-points, 640-point k-mesh for the density of states): 16 s on 16 vCPUs (AMD EPYC).", "Our DFT code, r²SCAN+SOC single point with density of states (12 atoms, 80 k-points, 640-point k-mesh for the density of states): 49 s on 16 vCPUs (AMD EPYC).", "Together these used 98 vCPU-minutes."]}}